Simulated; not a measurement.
{"formula": "ZrO2", "space_group": "Fm-3m", "property": "the electronic and static permittivities, Born charges and optical vibrations at Γ", "method": {"name": "the dielectric response, starting from the crystal as relaxed in r²SCAN+D3", "program": "our DFT code", "run_in": "r²SCAN+D3", "as_run": ["Our DFT code calculated the response to a field and the vibrations at Γ by perturbation theory in r²SCAN+D3, for the relaxed crystal."], "by_quantity": ["birefringence: r²SCAN+D3, of the electrons alone, at long wavelengths; in size", "refractive index: r²SCAN+D3, of the electrons alone, at long wavelengths"], "in_general": "Perturbation theory gives the electronic permittivity and, except in most magnets, the Born charges. Where it can't take the ground state's functional, another stands in. Harmonic vibrations give the ions' part. Against measurements, r²SCAN's electronic permittivity was typically 5% off (HSE06's 2%), at worst 31% high or 66% low, and the top frequency 3%. Across 120 crystals, r²SCAN's static permittivity was typically 4% off below 20, and 21% above. Our DFT code gives the electrons' response and force constants. A repeat uses VASP. Our own scripts take slopes where runs give only forces or Berry phases, impose symmetry and sum rules, find the modes, and apply Gonze and Lee's formulas.", "caveats": ["Pure ZrO₂ is cubic only when very hot. Cubic crystals measured at room temperature usually hold Y or Ca, with O vacancies. This is the pure oxide."]}, "notes": ["Our DFT code calculated the response to a field and the vibrations at Γ by perturbation theory in r²SCAN+D3, for the relaxed crystal."], "values": {"electronic_permittivity": 5.31, "static_permittivity": 37.9, "refractive_index": 2.305, "birefringence": 0, "lowest_optical_vibration_at_Γ_in_cm⁻¹": 251, "highest_vibration_at_Γ_without_the_longitudinal_shift_in_cm⁻¹": 580, "highest_vibration_at_Γ_with_the_longitudinal_shift_in_cm⁻¹": 671}, "structure": {"cell": {"a": 5.077}, "sites": [["Zr", "4a", 0, 0, 0], ["O", "8c", 0.25, 0.25, 0.25]], "relaxed_in": "r²SCAN+D3", "starting_structure": "a measured one from the Crystallography Open Database"}, "notes_on_the_results": {"notes": ["Electronic permittivity ε∞, with the ions held: 5.31. Well below the gap and above the vibrations, the mean gives a refractive index of 2.305.", "Born charges in e, as means over directions: Zr +5.69, O −2.84.", "Static permittivity, with the ions free and the cell held: 37.9. The ions' part comes from the vibration at 251 cm⁻¹, whose kinetic energy is 74% O and 26% Zr.", "Optical vibrations at Γ, without the longitudinal shift, in cm⁻¹: 251* (×3), 580 (×3). Those marked * are infrared-active. The lowest one's kinetic energy is 74% O and 26% Zr, and the highest one's 100% O. With the field that a long polar wave brings, the highest frequency in any direction is 671 cm⁻¹, and that vibration's kinetic energy is 74% O and 26% Zr."]}, "run_times": {"this_calculation": ["Our DFT code, r²SCAN+D3 DFPT Γ-point phonons, permittivity and Born charges with their ground state (3 atoms, 7×7×7 k-mesh): 11 s on 4 vCPUs (Intel Xeon)."]}}